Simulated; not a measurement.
{"formula": "C20H15NO", "space_group": "P-1", "property": "orbital make-up of the electronic states", "method": {"name": "r²SCAN+rVV10, with Löwdin's projections of the states", "program": "our DFT code", "known_error": "In our tests on 61 crystals, our DFT code and VASP agreed within 0.05 eV on a centre and 1 point on a share nine times in ten, but another choice of orbitals often changes a share by 10 to 60% of itself, and typically moves a centre by 0.1 eV, or by 0.3 for an early metal's d and 0.7 for a metal's p."}, "notes": ["Our DFT code projects the states on free atoms' orbitals, made orthogonal by Löwdin's method, and our own script averages over energy, so counts and shares are approximate.", "A shell's centre is the mean energy of the middle 80% of its filled states, over all its element's atoms, and its marks are the means around their 10% and 90% points. Its count includes its share of the bonds, so a formally empty shell has one too.", "Energies are from the valence-band top, and states are counted down to −12 eV. A shell may have gaps between its marks, so its centre is a mean and needn't be a level. Weight in a distant band can pull a mark far out, and the centre too.", "The shares of the highest filled and the lowest empty state are means over any states that are degenerate with them. Those within 0.3 eV can differ, since a flatter band nearby can outweigh that state.", "The rest of the states lies in shells that aren't named, such as most elements' outer s, or in no orbital, as between the atoms.", "The remaining notes are on the crystal's structure and ground state.", "In a crystal of molecules, the gap in r²SCAN+rVV10 was typically 35 to 45% narrower than by G₀W₀ in our tests."], "caution": "Some of these results are doubtful; see the notes after them.", "structure": {"cell": {"a": 7.019, "b": 8.848, "c": 11.745, "alpha": 88.68, "beta": 81.2, "gamma": 68.47}, "sites": [["C", "2i", 0.0153, 0.1894, 0.1995], ["C", "2i", 0.0232, 0.8019, 0.3168], ["C", "2i", 0.03, 0.0329, 0.6645], ["C", "2i", 0.0428, 0.0286, 0.2324], ["C", "2i", 0.0936, 0.6571, 0.6095], ["C", "2i", 0.099, 0.2118, 0.0905], ["C", "2i", 0.1116, 0.6662, 0.7259], ["C", "2i", 0.1297, 0.7527, 0.2027], ["C", "2i", 0.1456, 0.8966, 0.1494], ["C", "2i", 0.1752, 0.5907, 0.1622], ["C", "2i", 0.2148, 0.5188, 0.5418], ["C", "2i", 0.2376, 0.9235, 0.0397], ["C", "2i", 0.2569, 0.5338, 0.7715], ["C", "2i", 0.2935, 0.1197, 0.9065], ["C", "2i", 0.3598, 0.8011, 0.9559], ["C", "2i", 0.3581, 0.386, 0.5872], ["C", "2i", 0.3787, 0.3968, 0.7027], ["C", "2i", 0.4073, 0.0012, 0.8253], ["C", "2i", 0.444, 0.8377, 0.8511], ["C", "2i", 0.4833, 0.2347, 0.515], ["H", "2i", 0.0177, 0.2414, 0.4275], ["H", "2i", 0.0178, 0.2801, 0.6235], ["H", "2i", 0.0891, 0.3302, 0.0596], ["H", "2i", 0.1162, 0.9624, 0.587], ["H", "2i", 0.1383, 0.5143, 0.2321], ["H", "2i", 0.1992, 0.5135, 0.4517], ["H", "2i", 0.2617, 0.2476, 0.8943], ["H", "2i", 0.2755, 0.5395, 0.8612], ["H", "2i", 0.3842, 0.6771, 0.9787], ["H", "2i", 0.3766, 0.8348, 0.4491], ["H", "2i", 0.394, 0.1563, 0.5124], ["H", "2i", 0.469, 0.0351, 0.7428], ["H", "2i", 0.4951, 0.2976, 0.7387], ["H", "2i", 0.4617, 0.259, 0.2114], ["H", "2i", 0.5293, 0.2627, 0.4264], ["O", "2i", 0.241, 0.5295, 0.0636], ["N", "2i", 0.21, 0.084, 0.0129]], "relaxed_in": "r²SCAN+rVV10", "starting_structure": "a measured one from the Crystallography Open Database"}, "values": {"filled_shells": {"C 2p": {"electrons_per_atom": 2.8, "centre_eV": -5.24, "lower_mark_eV": -9.5, "upper_mark_eV": -1.3}, "H 1s": {"electrons_per_atom": 0.7, "centre_eV": -6.23, "lower_mark_eV": -10.1, "upper_mark_eV": -3.6}, "O 2p": {"electrons_per_atom": 4.6, "centre_eV": -3.57, "lower_mark_eV": -6.9, "upper_mark_eV": -0.7}, "N 2p": {"electrons_per_atom": 2.6, "centre_eV": -6.77, "lower_mark_eV": -10.2, "upper_mark_eV": -3.0}}, "shares_within_0.3_eV_of_the_valence_band_top_percent": {"C 2p": 85, "O 2p": 12, "N 2p": 2, "the rest": 1}, "shares_within_0.3_eV_of_the_conduction_band_bottom_percent": {"C 2p": 88, "N 2p": 6, "O 2p": 2, "H 1s": 1, "the rest": 4}, "shares_of_the_highest_filled_state_percent": {"C 2p": 84, "O 2p": 12, "N 2p": 3, "the rest": 1}, "shares_of_the_lowest_empty_state_percent": {"C 2p": 88, "N 2p": 6, "O 2p": 2, "H 1s": 1, "the rest": 4}}, "ground_state": {"method": "r²SCAN+rVV10", "program": "our DFT code", "energy_above_hull_meV_per_atom": 191, "magnetic_order": "none"}, "notes_on_the_results": {"notes": ["What a shell has below the lowest energy that is counted, as in the 2s bands of N, O and F, is left out, so its count can be short. That limit may run through a band here, so the marks and centres of H 1s and N 2p may depend on it.", "The remaining notes are on the crystal's structure and ground state.", "Its volume ends 7% smaller than in the measured structure from which it began. The calculation leaves out thermal and zero-point expansion."]}, "run_times": {"this_property": ["Our DFT code, r²SCAN+rVV10 single point with density of states (74 atoms, 36 k-points, 315-point k-mesh for the density of states): 7.7 min on 16 vCPUs (Intel Xeon)."]}}